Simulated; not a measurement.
{"formula": "K3GdBr6", "space_group": "C2", "property": "Mössbauer parameters", "of": {"nucleus": "155Gd"}, "method": {"name": "r²SCAN+rVV10", "program": "dft", "known_error": "In our tests its isomer shifts missed 17 measured ones by 0.02 mm/s on average, of a range of 0.7."}, "notes": ["The parameters are for atoms at rest. Velocities are for the γ ray of 86.5 keV. The coupling is eQVzz, for the ground level's tabulated quadrupole moment Q of +1270 mb (Stone, IAEA, INDC(NDS)-0833, 2021).", "The isomer shift is against a source in SmPd₃, from the density at the nucleus by a straight line that is fitted to the measured shifts of 17 sites. Thirteen of those sites are in closely related silicides, and none is in an oxide. In our tests on three metals, Vzz was 0.4 to 1.6 times the measured one.", "Spin–orbit coupling is left out, which can move the gradients at and beside Gd. In our tests it moved some heavy elements' by next to nothing, and Bi's in Bi₂Se₃ by over half.", "The gradients are those of the magnetic state, whose order, uneven filling of the orbitals or slight distortion can give a site a gradient or an asymmetry that the structure's symmetry forbids.", "The remaining notes are on the crystal's structure and ground state.", "The gap of a halide in r²SCAN+rVV10 is typically 25 to 35% too narrow, by our tests.", "r²SCAN+rVV10 can choose the wrong magnetic order, or give one to a crystal that really has none."], "caution": "The crystal's structure or ground state is in some doubt; see the notes after the results.", "structure": {"cell": {"a": 8.008, "b": 13.444, "c": 7.681, "beta": 110.86}, "sites": [["K", "2a", 0, 0, 0], ["K", "2a", 0, 0.324, 0], ["K", "2b", 0, 0.8437, 0.5], ["Gd", "2a", 0, 0.6581, 0], ["Br", "4c", 0.2075, 0.6615, 0.7689], ["Br", "4c", 0.2223, 0.8084, 0.2252], ["Br", "4c", 0.2287, 0.5103, 0.2281]], "relaxed_in": "r²SCAN+rVV10", "starting_structure": "a calculated one, made by putting other elements into a structure from the Materials Project or the Crystallography Open Database and relaxing it with the learned potential PET-OMat"}, "values": {"sites": {"Gd": {"isomer_shift_mm_per_s": 0.53, "quadrupole_coupling_mm_per_s": -0.66, "Vzz_1e21_V_per_m2": -1.49, "asymmetry": 0.02, "Vzz_axis": "towards a neighbouring Br"}}}, "ground_state": {"method": "r²SCAN+rVV10", "program": "dft", "energy_above_hull_meV_per_atom": 60, "magnetic_order": "ferromagnetic", "kind_of_order_is_decided_in_this_method": false}, "notes_on_the_results": {"notes": ["No hyperfine field is given, since in our tests at Eu and Gd its contact part was 3 to 8 times the whole measured field.", "The remaining notes are on the crystal's structure and ground state.", "The magnetic order is undecided, since the lowest states are too close to rank with confidence. The spins lie 7.7 Å or more apart and hardly couple, so they would be paramagnetic at all but the lowest temperatures."]}, "run_times": {"this_property": ["r²SCAN+rVV10 single point with electric field gradients (10 atoms, 180 k-points, spin-polarised): 76 s on 16 vCPUs (Intel Xeon)."]}}